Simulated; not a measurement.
{"formula": "Rb3Sr2USe6", "space_group": "C2/m", "property": "relaxed structure and formation energy", "method": {"name": "r²SCAN+rVV10", "program": "dft", "known_error": "On compounds of Pa to Cm in our tests, with or without rVV10, it missed over 50 measured formation enthalpies by 0.07 to 0.08 eV per atom and 147 volumes by 2.2% on average. Its competing phases and elements may have used any of our builds. Put on one zero, their energies agreed within 0.13 meV per atom in nine of ten, but about one magnetic run in fifty ended in another state."}, "notes": ["A learned potential took the relaxation's first steps, and DFT finished it. No distortion of lower symmetry was looked for, except any that an order of spins or orbitals brings, so the crystal may be unstable against one.", "The values with spin–orbit coupling rest on a further run, with no atom moved and the spins started along c. All the others leave it out. With Pa to Cm we haven't tested the coupling's effect on the formation energy against measurement, and it can differ much between functionals and between programs.", "The hull is built from a list of measured and predicted phases of these elements, in the same method. Most of those were relaxed by a learned potential and then loosely by DFT, which in a few left the potential's cell as it was.", "In our tests the cohesive energies of Th to Cm missed by up to 1 eV per atom.", "A label such as Rb1 counts that element's sites, in the structure's order.", "The formation energy is relative to bcc Rb, fcc Sr (ferromagnetic in r²SCAN+rVV10, unlike the real metal; the moments lower that metal by about 8 meV per Sr atom), α-U and trigonal Se.", "Our list of phases has no other structure of this formula, so none was compared.", "A partly filled 5f shell has several states in r²SCAN, and a calculation can end in one that is up to 0.1 eV per atom above the lowest, with another gap and another ranking of the magnetic orders.", "The moments on uranium are the spins alone, without the orbital moment, which opposes the spin and is usually as large or larger. The real moments on uranium, and their order, may be quite different, or they may vanish.", "Uranium has no stable isotope, so this crystal is radioactive.", "Its gap is called direct or indirect in the zone of the magnetic cell, which is twice as large as the crystal's primitive cell and folds its bands. r²SCAN puts the filled 5f levels of uranium too high and the empty ones too low, so the real gap may be much wider than r²SCAN's.", "With spin–orbit coupling a gap in r²SCAN+rVV10 is usually too narrow, so it needn't be nearer the real one than the gap without.", "r²SCAN+rVV10 can choose the wrong magnetic order, or give one to a crystal that really has none."], "caution": "Some of these results are doubtful; see the notes after them.", "values": {"formation_energy_eV_per_atom": -1.813, "energy_above_hull_meV_per_atom": 0, "cohesive_energy_eV_per_atom": 4.2, "band_gap_eV": 1.42, "gap_is_direct": true, "least_direct_gap_eV": 1.42, "density_g_per_cm3": 4.83, "volume_Å3_per_atom": 32.78, "magnetic_order": "antiferromagnetic", "kind_of_order_is_decided_in_this_method": true, "net_moment_μB_per_formula_unit": 0.0, "formation_energy_with_spin_orbit_eV_per_atom": -1.822, "band_gap_with_spin_orbit_eV": 1.2, "dimensions_of_bonding": 3, "is_polar": false, "nearest_neighbours_Å": {"U–Se": 2.79, "Sr–Se": 3.1, "Rb–Se": 3.37}, "neighbours": {"Rb1": "6 Se (4 at 3.37 and 2 at 3.63 Å) [RbSe₆ octahedron, angles 72 to 108°]", "Rb2": "6 Se (2 at 3.38, 2 at 3.42 and 2 at 3.56 Å) [RbSe₆ octahedron, angles 71 to 104°]", "Sr": "6 Se (4 at 3.10 and 2 at 3.11 Å) [SrSe₆ octahedron, angles 78 to 97°]", "U": "6 Se at 2.79 Å [USe₆ octahedron]", "Se1": "1 U at 2.79 Å, 2 Sr at 3.11 Å and 3 Rb (2 at 3.42 and 1 at 3.63 Å)", "Se2": "1 U at 2.79 Å, 2 Sr at 3.10 Å and 3 Rb (1 at 3.37, 1 at 3.38 and 1 at 3.56 Å)"}, "lowest_mixture_of_other_formulas": [{"formula": "Rb3USe4", "space_group": "P2/c", "share_of_atoms": 0.667, "formation_energy_eV_per_atom": -1.481, "structure_is_from": "Alexandria"}, {"formula": "SrSe", "space_group": "Fm-3m", "share_of_atoms": 0.333, "formation_energy_eV_per_atom": -2.388, "structure_is_from": "the Materials Project"}], "energy_above_that_mixture_meV_per_atom": -30}, "structure": {"cell": {"a": 7.615, "b": 13.169, "c": 8.246, "beta": 107.94}, "sites": [["Rb", "2a", 0, 0, 0], ["Rb", "4g", 0, 0.3257, 0], ["Sr", "4h", 0, 0.1659, 0.5], ["U", "2d", 0, 0.5, 0.5], ["Se", "4i", 0.2683, 0, 0.704], ["Se", "8j", 0.2181, 0.349, 0.7016]], "relaxed_in": "r²SCAN+rVV10", "before_relaxation": {"source": "a calculated one from the Alexandria database", "space_group": "C2/m", "cell": {"a": 7.709, "b": 13.336, "c": 8.367, "beta": 107.99}, "sites": [["Rb", "2a", 0, 0, 0], ["Rb", "4g", 0, 0.3279, 0], ["Sr", "4h", 0, 0.1662, 0.5], ["U", "2d", 0, 0.5, 0.5], ["Se", "4i", 0.2682, 0, 0.7001], ["Se", "8j", 0.2167, 0.3498, 0.6994]]}}, "notes_on_the_results": {"notes": ["Through its 6 Se, Sr shares edges with 3 Sr and 3 U. Through its 6 Se, U shares edges with 6 Sr. That count leaves out Rb.", "The relaxed crystal is itself among the listed phases, one from Alexandria.", "The spins lie 7.6 Å or more apart and hardly couple, so they would be paramagnetic at all but the lowest temperatures.", "Its band edges weren't searched for again with spin–orbit coupling, so its gap with that may be too wide."]}, "run_times": {"relaxation_and_ground_state": ["The learned potential PET-OMat, first guess at the structure, which DFT may not use (12 atoms): 7 s on 4 vCPUs (Intel Xeon).", "r²SCAN+rVV10 single point, 8 runs (12 atoms): from 8 s (3×3×3 k-mesh, light settings) to 37 s (3×3×3 k-mesh, spin-polarised) on 4 vCPUs, summing to 2.8 min.", "r²SCAN+rVV10 single point, 8 runs (spin-polarised): from 8 s (24 atoms, 12 k-points, light settings) to 25 s (12 atoms, 100 k-points) on 16 vCPUs, summing to 1.7 min.", "r²SCAN+rVV10 relaxation (12 atoms, 3×3×3 k-mesh, spin-polarised, 5 steps): 67 s on 16 vCPUs (AMD EPYC).", "r²SCAN+rVV10 single point with band energies, 3 runs (24 atoms, spin-polarised): from 17 s (12 k-points, bands at 11 k-points) to 73 s (48 k-points, bands at 52 k-points) on 16 vCPUs (AMD EPYC), summing to 2.5 min.", "r²SCAN+rVV10+SOC single point with band energies (24 atoms, 12 k-points, bands at 11 k-points): 1.9 min on 16 vCPUs (Intel Xeon).", "Together these used 2.1 vCPU-hours."]}}